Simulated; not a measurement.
{"formula": "Y2Se", "space_group": "P-3m1", "property": "orbital make-up of the electronic states", "method": {"name": "r²SCAN+rVV10, with Löwdin's projections of the states", "program": "our DFT code", "known_error": "In our tests on 61 crystals, our DFT code and VASP agreed within 0.05 eV on a centre and 1 point on a share nine times in ten, but another choice of orbitals often changes a share by 10 to 60% of itself, and typically moves a centre by 0.1 eV, or by 0.3 for an early metal's d and 0.7 for a metal's p."}, "notes": ["Our DFT code projects the states on free atoms' orbitals, made orthogonal by Löwdin's method, and our own script averages over energy, so counts and shares are approximate.", "A shell's centre is the mean energy of the middle 80% of its filled states, over all its element's atoms, and its marks are the means around their 10% and 90% points. Its count includes its share of the bonds, so a formally empty shell has one too.", "Energies are from the Fermi level, and states are counted down to −17 eV. A shell may have gaps between its marks, so its centre is a mean and needn't be a level. Weight in a distant band can pull a mark far out, and the centre too.", "Densities of states are of both spins, and are converged to about 5%, except beside narrow peaks and in dips. Those at the Fermi level are averaged over about 0.1 eV, so beside a steep edge they take in its tail.", "The rest of the states lies in shells that aren't named, such as most elements' outer s, or in no orbital, as between the atoms. Most metals' empty p shells aren't projected on, so their neighbours' counts and shares take in part of that weight.", "The d shell of Y is wide enough to take in part of the neighbours' states, so its weight in the filled states and at the Fermi level can be too high.", "These states are calculated without spin–orbit coupling, which would split Se 4p.", "The remaining notes are on the crystal's structure and ground state.", "r²SCAN+rVV10 can give a metal moments that are too large, or that the real one lacks, and can choose the wrong order."], "structure": {"cell": {"a": 3.847, "c": 6.484}, "sites": [["Y", "2d", "1/3", "2/3", 0.2816], ["Se", "1a", 0, 0, 0]], "relaxed_in": "r²SCAN+rVV10", "starting_structure": "a calculated one from the Alexandria database"}, "values": {"filled_shells": {"Y 4d": {"electrons_per_atom": 2.0, "centre_eV": -2.18, "lower_mark_eV": -7.2, "upper_mark_eV": -0.5}, "Se 4p": {"electrons_per_atom": 4.6, "centre_eV": -4.87, "lower_mark_eV": -5.9, "upper_mark_eV": -3.5}}, "states_at_the_fermi_level_per_eV_per_atom": 0.56, "mean_states_per_eV_per_atom_in_ranges_from_the_fermi_level": {"−1.5 to 0 eV": 0.64, "−0.3 to 0 eV": 0.31, "0 to 0.3 eV": 0.76, "0 to 1.5 eV": 0.71}, "shares_at_the_fermi_level_percent": {"Y 4d": 83, "Se 4p": 4, "the rest": 13}, "states_at_the_fermi_level_per_eV_per_atom_of_its_element": {"Y 4d": 0.7, "Se 4p": 0.067}}, "ground_state": {"method": "r²SCAN+rVV10", "program": "our DFT code", "energy_above_hull_meV_per_atom": 0, "magnetic_order": "antiferromagnetic"}, "notes_on_the_results": {"notes": ["Within 1.5 eV of the Fermi level the density of states, per eV and atom and averaged over about 0.1 eV, is highest (1.49) at −1.05 eV. It stays above half of that from −1.23 to −0.93 eV. Within 1.5 eV of the Fermi level it is lowest (0.21) at −0.25 eV."]}, "run_times": {"this_property": ["Our DFT code, r²SCAN+rVV10 single point with density of states (6 atoms, 363 k-points, 2,000-point k-mesh for the density of states, spin-polarised): 18 s on 16 vCPUs (AMD EPYC)."]}}